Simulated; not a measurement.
{"property": "binding energies and charge levels of a defect pair", "host": "bulk 2H-MoS₂", "formula": "MoS2", "space_group": "P6_3/mmc", "defect": "Nb on a site of Mo next to P on a site of S", "symbol": "Nb_Mo–P_S", "method": "The defects' values and the gaps are calculated by DFT, and not measured. The main ones are the hybrid HSE06's, with r²SCAN's beside them where those were obtained. The program is the DFT code, a plane-wave PAW code, at 420 eV, with one mean-value k-point in each supercell. In every functional the cell is held at the measured lattice, and the host's sites and the distances between them are r²SCAN's. At each charge r²SCAN relaxed many starts in the small cell (sites, bonds made or broken, spins and random moves), and the best of those in the main cell. HSE06 then relaxed the best few at the charges that might be stable, with further starts where a carrier might settle on one atom. Charged cells have Kumagai and Oba's correction (Phys. Rev. B 89, 195205), by our own code, with the static permittivity. Band edges are the perfect crystal's in the same functional, a hybrid's from a coarse mesh plus r²SCAN's change to a fine one, and they aren't shifted to the measured gap. A hybrid's band edges have the atoms where its own relaxed perfect supercell has them. As a check of the size, r²SCAN's lowest structures were relaxed again in the large cell. There is no spin–orbit coupling, dispersion term or vibrational energy. Each run's spin is collinear and fixed. Open shells with no net spin were tried only on dangling bonds in a covalent crystal, or where some moments had turned over by themselves. Holes on separate anions were mostly tried only with parallel spins, so their net spin is undecided.", "known_error": "Against 60 measured levels of pairs, most of them in Si and none a deep one in an oxide, this method's HSE06 missed by 0.09 eV on average and by at most 0.42, so close levels or spins may be in the wrong order, and 14 of the 60 came out metastable or at or beyond a band's edge. Against 18 measured binding energies HSE06 missed by 0.21 eV on average and by at most 0.74, nearly always binding too strongly. Other functionals' values weren't checked against measurements. Levels in wide-gap oxides and nitrides are probably less sure, since they move with the share of exact exchange. The large cell moved about 95% of r²SCAN's levels and bindings by 0.09 eV or less, though it tends to move a layered host's further. Searching 61 defects again, with three times the random moves, found a lower state in HSE06 for 5 of them, by 0.2 to 0.5 eV, and at 7 of 183 stable charges.", "definitions": "The two parts are nearest neighbours of their kinds of site, and an interstitial lies beside its partner or on an atom beside it. A binding energy is the separate parts' energy less the pair's, so it's positive where they attract. At a fixed charge the parts share it in the cheapest way that their counted states allow, which may leave a hole (h⁺) or an electron (e⁻) to the crystal. At a given Fermi level each has its own stable charge, and electrons come and go at that level. A neutral defect is the lowest of its neutral state and its charged ones with their carriers given to the crystal, at the band's edge or self-trapped. Each charge has the lowest sites, shape and spin that were found for it, so a level may join states on unlike sites. Levels are thermodynamic. Stable charges, structures and unlabelled values are HSE06's. A level at or just beyond an edge is of a localised state, and may lie inside the real gap, above all where HSE06's is too narrow. Another functional's values are for the same charges, from its own valence band, and may lie outside its own gap. They're left out where no such state was obtained in it, or its lowest isn't counted. A state isn't counted if a carrier has over 30% of its weight spread on the far half of the atoms, so shallow, hydrogen-like levels are missing, and such a donor or acceptor shows as charged across the gap. Nor is one in which the host breaks down at an extreme charge, by joining its anions with more holes than the parts bring or by further atoms leaving their sites, though most that have a milder charge's shape do count, as do most pairs with v_O at +2. Such states weren't searched in full. A state's energy is its cell's less the perfect cell's, with its electrons exchanged at the valence band's top and no reservoir for its atoms. Its nearest atoms are in Å from its middle. An atom's moment is the spin in its share of the cell, which can be a neighbour's dangling bond's. A small v is a vacancy.", "notes_with_values_in_HSE06_unless_they_name_another_method": ["Some of these results are doubtful; see the notes after them."], "band_gap_eV": {"HSE06": 1.33, "r2SCAN": 1.0}, "binding_energies": {"at_fixed_charge": [{"reaction": "Nb_Mo(-1) + P_S(-1) + 2 h⁺ → Nb_Mo–P_S(0)", "binding_eV": {"HSE06": -0.1}}, {"reaction": "Nb_Mo(-1) + P_S(-1) + h⁺ → Nb_Mo–P_S(-1)", "binding_eV": {"HSE06": -0.2}}, {"reaction": "Nb_Mo(-1) + P_S(-1) → Nb_Mo–P_S(-2)", "binding_eV": {"HSE06": -0.74, "r2SCAN": -0.69, "r2SCAN_in_the_large_cell": -0.66}}], "by_fermi_level_in_HSE06": [{"fermi_level": "the valence band's top", "reaction": "Nb_Mo(-1) + P_S(-1) → Nb_Mo–P_S(0) + 2 e⁻", "binding_eV": {"HSE06": -0.1}}, {"fermi_level": "mid-gap", "reaction": "Nb_Mo(-1) + P_S(-1) → Nb_Mo–P_S(-2)", "binding_eV": {"HSE06": -0.74}}, {"fermi_level": "the conduction band's bottom", "reaction": "Nb_Mo(-1) + P_S(-1) → Nb_Mo–P_S(-2)", "binding_eV": {"HSE06": -0.74}}], "between_neutral_defects_in_HSE06": {"binding_eV": {"HSE06": -0.1}, "with_their_carriers_in_the_crystal": ["Nb_Mo(-1)", "P_S(-1)"]}, "further_apart_in_r2SCAN": {"charge": -2, "about": "Some pairings beyond nearest neighbours, on the nearest pair's kinds of site, each relaxed once at its spin, with no search. A negative energy means that it's bound more strongly.", "pairings": [{"sites_apart_Å": 3.98, "energy_above_the_nearest_pair_eV": {"r2SCAN": -0.33}}, {"sites_apart_Å": 4.61, "energy_above_the_nearest_pair_eV": {"r2SCAN": -0.6}}, {"sites_apart_Å": 5.08, "energy_above_the_nearest_pair_eV": {"r2SCAN": -0.35}}, {"sites_apart_Å": 5.08, "energy_above_the_nearest_pair_eV": {"r2SCAN": -0.33}}]}}, "stable_charges_in_HSE06": [0, -1, -2], "charge_transition_levels": [{"transition": "(0/-1)", "above_valence_band_eV": {"HSE06": 0.11, "r2SCAN": 0.07, "r2SCAN_in_the_large_cell": 0.08}, "below_conduction_band_in_HSE06_eV": 1.22}, {"transition": "(-1/-2)", "above_valence_band_eV": {"HSE06": 0.53, "r2SCAN": 0.4, "r2SCAN_in_the_large_cell": 0.37}, "below_conduction_band_in_HSE06_eV": 0.8}], "parts_alone": {"Nb_Mo": {"stable_charges_in_HSE06": [-1], "charge_transition_levels": []}, "P_S": {"stable_charges_in_HSE06": [-1], "charge_transition_levels": []}}, "states": [{"method": "HSE06", "charge": 0, "stable_for_fermi_levels_eV": [0.0, 0.11], "net_spin_μB": 0, "structure": "One P lies on a 3-fold site of S, with 2 Mo at 2.38 Å and 1 Nb at 2.45 Å. One Nb lies on a 6-fold site of Mo, with 5 S at 2.43 to 2.45 Å and 1 P at 2.45 Å. Those two atoms are 2.45 Å apart.", "energy_eV": {"HSE06": 551.268}, "of_which_Kumagai_Oba_correction_eV": 0, "nearest_atoms": ["P -0.82 -0.48 0.77", "Nb 0.82 0.48 -0.77", "Mo -2.38 0.45 -0.77", "Mo -0.80 -2.29 -0.78", "S 2.44 -0.48 0.76", "S 0.81 2.36 0.76", "S 2.44 -0.48 -2.33", "S 0.81 2.36 -2.33", "S -0.81 -0.47 -2.33", "S -3.97 -0.47 0.75", "S -2.39 -3.21 0.75", "S 0.81 -3.19 0.75", "S -2.35 2.30 0.74", "Mo 4.00 0.46 -0.78", "Mo 2.40 3.24 -0.79", "Mo 2.42 -2.30 -0.78", "Mo -0.78 3.26 -0.77"]}, {"method": "HSE06", "charge": -1, "stable_for_fermi_levels_eV": [0.11, 0.53], "net_spin_μB": 1, "structure": "One Nb lies on a 6-fold site of Mo, with 5 S at 2.43 to 2.45 Å and 1 P at 2.45 Å. One P lies on a 3-fold site of S, with 2 Mo at 2.39 Å and 1 Nb at 2.45 Å. Those two atoms are 2.45 Å apart. Its largest moments, in μB, are 0.23 on P and 0.12 on Nb.", "energy_eV": {"HSE06": 551.373}, "of_which_Kumagai_Oba_correction_eV": 0.145, "nearest_atoms": ["Nb -0.82 0.48 -0.78", "P 0.82 -0.48 0.78", "Mo 2.38 0.45 -0.78", "Mo 0.80 -2.29 -0.78", "S -2.44 -0.47 0.77", "S -0.82 2.36 0.77", "S -2.44 -0.48 -2.33", "S -0.81 2.36 -2.33", "S 0.81 -0.47 -2.33", "S 3.96 -0.46 0.75", "S 2.38 -3.21 0.75", "S -0.81 -3.18 0.75", "S 2.35 2.30 0.75", "Mo -4.00 0.46 -0.79", "Mo -2.41 3.24 -0.79", "Mo -2.42 -2.30 -0.78", "Mo 0.78 3.25 -0.78"]}, {"method": "HSE06", "charge": -2, "stable_for_fermi_levels_eV": [0.53, 1.33], "net_spin_μB": 0, "structure": "One Nb lies on a 6-fold site of Mo, with 5 S at 2.43 to 2.44 Å and 1 P at 2.48 Å. One P lies on a 3-fold site of S, with 2 Mo at 2.43 to 2.44 Å, 1 Nb at 2.48 Å and 2 S at 3.12 to 3.13 Å. Those two atoms are 2.48 Å apart.", "energy_eV": {"HSE06": 551.906}, "of_which_Kumagai_Oba_correction_eV": 0.529, "nearest_atoms": ["Nb -0.81 0.47 -0.81", "P 0.81 -0.47 0.81", "S 0.81 -0.47 -2.36", "Mo 2.37 0.46 -0.81", "S -2.43 -0.46 0.75", "S -0.82 2.34 0.75", "Mo 0.78 -2.29 -0.81", "S -2.44 -0.47 -2.36", "S -0.82 2.35 -2.36", "S 3.93 -0.45 0.73", "S 2.36 -3.19 0.73", "S -0.81 -3.17 0.73", "S 2.34 2.29 0.73", "Mo -2.42 -2.29 -0.80", "Mo 0.77 3.24 -0.80", "Mo -4.01 0.46 -0.80", "Mo -2.41 3.24 -0.80"]}], "search": {"charges_tried": [-4, -3, -2, -1, 0, 1, 2], "r2SCAN_relaxations_in_the_small_cell": 214, "r2SCAN_relaxations_in_the_main_cell": 10, "HSE06_relaxations": 3}, "host_crystal": {"lattice": "measured (Physical Review B 65, 0921051, 2002), with the atoms relaxed in r²SCAN", "primitive_cell_Å": ["3.1690 0.0000 0.0000", "-1.5845 2.7444 0.0000", "0.0000 0.0000 12.3240"], "atoms_Å": ["Mo 0.0000 1.8296 3.0810", "Mo 1.5845 0.9148 9.2430", "S 0.0000 1.8296 7.6898", "S 1.5845 0.9148 4.6342", "S 1.5845 0.9148 1.5278", "S 0.0000 1.8296 10.7962"], "static_permittivity_in_r2SCAN_xx_yy_zz": [14.9, 14.9, 6.0], "supercells": {"small": {"atoms": 72, "nearest_image_Å": 11}, "main": {"atoms": 120, "nearest_image_Å": 12.7, "matrix": [[4, 0, 0], [0, -1, -1], [3, 5, 0]], "k_point": [0.23, 0.27, 0.25]}, "large": {"atoms": 240, "nearest_image_Å": 17.6}}}, "notes_on_the_results": {"notes_with_values_in_HSE06_unless_they_name_another_method": ["P_S(0) has a state whose carrier is too diffuse for this cell (32% of it is on the far half of the atoms), which isn't counted. As the cell gives it, it would be stable by up to 0.06 eV, so a level near that band may be missing."]}, "run_times": ["search of many r²SCAN relaxations, four at a time, in the small cell, 11 runs (72 atoms): 380 to 1,781 s each on 16 vCPUs (AMD EPYC).", "r²SCAN relaxation, in the main cell, 17 runs: 53 to 192 s each on 8 vCPUs (AMD EPYC, Intel Xeon).", "HSE06 band edges, in the primitive cell (6 atoms): 14 s on 32 vCPUs (AMD EPYC).", "r²SCAN band edges, in the primitive cell, 2 runs (6 atoms): 10 s each on 32 vCPUs (AMD EPYC).", "HSE06 relaxation, in the main cell, 4 runs: 6 to 12 s each on one H100.", "r²SCAN relaxation, in the large cell: 50 s on 32 vCPUs (AMD EPYC).", "r²SCAN relaxation, in the large cell, 3 runs: 5 to 8 s each on one H100.", "HSE06 band edges, in the primitive cell (6 atoms): 107 s on 16 vCPUs (Intel Xeon)."]}